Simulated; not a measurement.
{"formula": "Cs2TiO(P2O7)", "space_group": "Pnma", "property": "band gap", "method": {"name": "HSE06, without phonons or spin–orbit coupling, but for the values that name the coupling", "program": "dft"}, "notes": ["Coordinates of k are in the reciprocal axes of the conventional cell."], "values": {"band_gap_eV": 5.64, "gap_type": "indirect, but nearly direct", "valence_top_at": "zone-boundary point k = (0, 0.5, 0.5)", "conduction_bottom_at": "Γ", "least_direct_gap_eV": 5.66, "least_direct_gap_at": "Γ", "band_gap_with_spin_orbit_eV": 5.64}, "structure": {"cell": {"a": 13.484, "b": 7.284, "c": 9.622}, "sites": [["Cs", "4c", 0.0907, 0.25, 0.126], ["Cs", "4c", 0.3963, 0.25, 0.9074], ["Ti", "4c", 0.2899, 0.25, 0.4786], ["P", "8d", 0.1555, 0.0472, 0.7247], ["O", "4c", 0.1548, 0.25, 0.7947], ["O", "4c", 0.4033, 0.25, 0.5423], ["O", "8d", 0.0525, 0.517, 0.6997], ["O", "8d", 0.2161, 0.5624, 0.8308], ["O", "8d", 0.2173, 0.0649, 0.5913]], "relaxed_in": "r²SCAN", "starting_structure": "a calculated one from the Materials Project"}, "ground_state": {"method": "r²SCAN", "program": "dft", "energy_above_hull_meV_per_atom": 8, "band_gap_eV": 4.14, "magnetic_order": "none"}, "notes_on_the_results": {"notes": ["Spin–orbit coupling doesn't change the gap in r²SCAN on this structure, and so is taken not to change HSE06's."], "on_the_method": {"known_error": "In our tests on 35 oxides of early transition metals to which it gave over 4 eV, HSE06's gap was always wider than the measured one, mostly an edge of absorption, by 1.0 eV on average."}}, "run_times": {"this_property": ["HSE06 single point with band energies (52 atoms, 8 k-points, bands at 5 k-points): 38 s on 32 vCPUs (Intel Xeon).", "r²SCAN+SOC single point with band energies (52 atoms, 12 k-points, with a search for the band edges over many further k-points): 33 s on 16 vCPUs (AMD EPYC).", "Together these used 29 vCPU-minutes.", "Of these, the runs added for a study of the band edges with spin–orbit coupling (methods run: r²SCAN+SOC) used 8.8 vCPU-minutes.", "A calculation may also rest on runs that weren't added for it."]}}